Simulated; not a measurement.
{"formula": "Ba3NdRu2O9", "space_group": "P6_3/mmc", "property": "band gap", "method": {"name": "HSE06, without phonons or spin–orbit coupling", "program": "our DFT code", "known_error": "In our one test on a magnet of a 4d or 5d metal HSE06's gap was about 2 eV wider than the measured one, and in 44 magnetic insulators of 3d metals it missed by 0.7 eV on average."}, "notes": ["Whether the gap is direct is judged in the zone of the magnetic cell, which is twice as large as the crystal's primitive cell and folds its bands.", "Real 4f levels can lie within the gap, and absorb light below it.", "The remaining notes are on the crystal's structure and ground state.", "Nd is calculated as trivalent, with its 4f electrons held in the core, so their moment and levels are left out. Its PAW file is pslibrary's, regenerated with an added f projector that was set by agreement with VASP.", "r²SCAN can choose the wrong magnetic order, or give one to a crystal that really has none."], "caution": "The crystal's structure or ground state is in some doubt; see the notes after the results.", "values": {"band_gap_eV": 1.46, "gap_type": "indirect", "least_direct_gap_eV": 1.6}, "structure": {"cell": {"a": 5.954, "c": 14.896}, "sites": [["Ba", "2b", 0, 0, 0.25], ["Ba", "4f", "1/3", "2/3", 0.1075], ["Nd", "2a", 0, 0, 0], ["Ru", "4f", "1/3", "2/3", 0.6642], ["O", "6h", 0.5106, 0.0212, 0.25], ["O", "12k", 0.1775, 0.355, 0.594]], "relaxed_in": "r²SCAN", "starting_structure": "a measured one from the Crystallography Open Database"}, "ground_state": {"method": "r²SCAN", "program": "our DFT code", "energy_above_hull_meV_per_atom": 0, "band_gap_eV": 0.6, "magnetic_order_without_4f_moments": "antiferromagnetic"}, "notes_on_the_results": {"notes": ["The remaining notes are on the crystal's structure and ground state.", "The ground state leaves out spin–orbit coupling, which is strong on Ru, and can change or remove the moments, and with them the order and any gap."]}, "run_times": {"this_property": ["Our DFT code, HSE06 single point with band energies (60 atoms, 6 k-points, bands at 7 k-points, spin-polarised): 23 min on 32 vCPUs (AMD EPYC)."]}}